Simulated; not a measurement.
{"formula": "ScAg2Al", "space_group": "Fm-3m", "property": "plasma frequency and Fermi velocity", "method": {"name": "r²SCAN", "program": "The DFT code and BoltzTraP2 26.3.1", "known_error": "In our tests on 28 metals, its plasma frequencies missed the measured ones by 13% in the median and were mostly too high, most of all in the magnets Fe and FeSn, at 1.7 and 2.6 times the measured."}, "notes": ["BoltzTraP2 interpolated the bands from 104 irreducible k-points. The sums over the Fermi surface are at 300 K, without spin–orbit coupling. The plasma frequency is Drude's, unscreened. All electrons are taken to have one mean free path λ, which isn't calculated. Correlations that make electrons heavier are left out."], "structure": {"cell": {"a": 6.559}, "sites": [["Sc", "4a", 0, 0, 0], ["Ag", "8c", 0.25, 0.25, 0.25], ["Al", "4b", 0.5, 0.5, 0.5]], "relaxed_in": "r²SCAN", "starting_structure": "a measured one from the Crystallography Open Database"}, "values": {"plasma_frequency_eV": 4.9, "rms_fermi_velocity_1e5_m_per_s": 6.65, "resistivity_times_mean_free_path_1e-16_ohm_m2": 14.2}, "ground_state": {"method": "r²SCAN", "program": "dft", "energy_above_hull_meV_per_atom": 0, "magnetic_order": "none"}, "run_times": {"this_property": ["r²SCAN single point with band energies, 3 runs (4 atoms, 9×9×9 k-mesh): from 3 s (bands at 45 k-points) to 12 s (bands at 320 k-points) on 4 vCPUs, summing to 20 s.", "BoltzTraP2, band interpolation and Boltzmann transport, 2 runs (4 atoms, 4 bands): 7 s (104 irreducible k-points) and 10 s (45 irreducible k-points) on 4 vCPUs (Intel Xeon).", "Together these used 2.5 vCPU-minutes."]}}